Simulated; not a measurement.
{"formula": "CsLiPb2Cl6", "space_group": "P1", "property": "refractive index and optical absorption", "method": {"name": "r²SCAN+rVV10 by independent particles, moved to HSE06's gap, without excitons, local fields, phonons or spin–orbit coupling", "program": "dft", "known_error": "In our tests on 54 crystals with direct gaps over 1.2 eV, it missed the refractive index measured below the gap by 3% on average, while Abbe numbers were about a quarter too high, and absorption near the edge was often only half the measured."}, "notes": ["The onsets share the error of HSE06's gap. In our tests on 56 compounds of Tl, Pb or Bi, HSE06 without spin–orbit coupling missed the measured gap by 0.5 eV on average, and was usually too wide.", "If this is a halide perovskite, its gap with the coupling is far too narrow: in our tests by 0.5 eV with germanium, and in static cubic cells by 1.1 to 2.1 with tin and 1.5 with lead.", "Coordinates of k are in the reciprocal axes of the conventional cell.", "The remaining notes are on the crystal's structure and ground state.", "Without spin–orbit coupling, the gap in r²SCAN+rVV10 of a halide of Tl or Pb is typically about 10% too narrow.", "With spin–orbit coupling a gap in r²SCAN+rVV10 is usually too narrow, so it needn't be nearer the real one than the gap without."], "caution": "Some of these results are doubtful; see the notes after them.", "values": {"refractive_index_at_long_wavelengths": 1.91, "electronic_permittivity": 3.64, "refractive_index_at_589_nm": 1.98, "refractive_index_at_589_nm_by_polarisation": {"at 26° from b": 1.93, "at 33° from a": 1.97, "at 38° from c": 2.03}, "birefringence_at_long_wavelengths": 0.084, "birefringence_at_589_nm": 0.103, "abbe_number": 18, "onset_of_direct_absorption_at_1_per_μm_eV": 3.94, "onset_above_band_gap_eV": 0.2, "onset_of_direct_absorption_at_10_per_μm_eV": 4.21, "direct_absorption_at_589_nm_per_μm": 0, "efficiency_of_an_ideal_solar_cell_0.5_μm_thick_by_direct_absorption_percent": 0.0}, "structure": {"cell": {"a": 7.3, "b": 7.206, "c": 7.613, "alpha": 66.35, "beta": 64.82, "gamma": 60.65}, "sites": [["Cs", "1a", 0, 0, 0], ["Li", "1a", 0.4723, 0.6359, 0.3465], ["Pb", "1a", 0.1898, 0.2618, 0.3012], ["Pb", "1a", 0.7173, 0.743, 0.7538], ["Cl", "1a", 0.0837, 0.8686, 0.4722], ["Cl", "1a", 0.4082, 0.1292, 0.5894], ["Cl", "1a", 0.471, 0.5033, 0.1008], ["Cl", "1a", 0.5318, 0.9566, 0.0836], ["Cl", "1a", 0.7317, 0.4908, 0.534], ["Cl", "1a", 1.0426, 0.4798, 0.9607]], "relaxed_in": "r²SCAN+rVV10", "starting_structure": "a calculated one from the Alexandria database"}, "ground_state": {"method": "r²SCAN+rVV10", "program": "dft", "energy_above_hull_meV_per_atom": 88, "magnetic_order": "none"}, "notes_on_the_results": {"notes": ["Every transition is moved up by 0.47 eV, which makes the least direct gap 3.93 eV, as in HSE06. The band gap in HSE06 is 3.74 eV, and without phonons nothing is absorbed between the two.", "The transition across r²SCAN+rVV10's least direct gap, at a point near k = (0.02, 0.02, −0.06), is allowed: its Kane energy 2|p|²/m is 1.47 eV, as a mean over polarisations.", "The polarisations' onsets lie close together: their spread, from where one reaches 1 per μm to where all do, is 0.07 eV.", "Up to 11 eV, the mean ε₂, smoothed by 0.1 eV, has peaks of 4.7 at 6.2 eV and 2.8 at 9.3 eV.", "Spin–orbit coupling, which is left out, narrows the least direct gap by 1.08 eV, and may move the onsets by as much. A solar cell's efficiency could be far from this one.", "The remaining notes are on the crystal's structure and ground state.", "The crystal's relaxation moved far from the starting structure."]}, "run_times": {"this_property": ["HSE06 single point with band energies (10 atoms, 3×3×3 k-mesh, bands at 7 k-points): 30 s on 16 vCPUs (Intel Xeon).", "r²SCAN+rVV10 single point with independent-particle optics (10 atoms, 60 k-points, 95 bands, k·p interpolation between the k-points): 89 s on 4 vCPUs (Intel Xeon).", "r²SCAN+rVV10 single point with independent-particle optics (10 atoms, 60 k-points, 1 k-point for the optics, 23 empty bands): 72 s on 4 vCPUs (Intel Xeon).", "Together these used 19 vCPU-minutes."]}}